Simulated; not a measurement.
{"formula": "Gd4NCl5", "space_group": "C2/m", "property": "orbital make-up of the electronic states", "method": {"name": "r²SCAN, with Löwdin's projections of the states", "program": "our DFT code", "known_error": "In our tests on 61 crystals, our DFT code and VASP agreed within 0.05 eV on a centre and 1 point on a share nine times in ten, but another choice of orbitals often changes a share by 10 to 60% of itself, and typically moves a centre by 0.1 eV, or by 0.3 for an early metal's d and 0.7 for a metal's p."}, "notes": ["Our DFT code projects the states on free atoms' orbitals, made orthogonal by Löwdin's method, and our own script averages over energy, so counts and shares are approximate.", "A shell's centre is the mean energy of the middle 80% of its filled states, over all its element's atoms, and its marks are the means around their 10% and 90% points. Its count includes its share of the bonds, so a formally empty shell has one too.", "What a shell has below the lowest energy that is counted, as in the 2s bands of N, O and F, is left out, so its count can be short.", "r²SCAN puts Gd's filled 4f states about 3 eV too high, and its empty ones too low.", "Energies are from the valence-band top, and states are counted down to −12 eV. A shell may have gaps between its marks, so its centre is a mean and needn't be a level. Weight in a distant band can pull a mark far out, and the centre too.", "The shares of the highest filled and the lowest empty state are means over any states that are degenerate with them. Those within 0.3 eV can differ, since a flatter band nearby can outweigh that state.", "The rest of the states lies in shells that aren't named, such as most elements' outer s, or in no orbital, as between the atoms. Most metals' empty p shells aren't projected on, so their neighbours' counts and shares take in part of that weight.", "The d shell of Gd is wide enough to take in part of the neighbours' states, so its weight in the filled states can be too high.", "These states are calculated without spin–orbit coupling, which would split Gd 4f.", "The remaining notes are on the crystal's structure and ground state.", "r²SCAN can choose the wrong magnetic order, or give one to a crystal that really has none."], "caution": "The crystal's structure or ground state is in some doubt; see the notes after the results.", "structure": {"cell": {"a": 16.868, "b": 3.704, "c": 7.747, "beta": 104.38}, "sites": [["Gd", "4i", 0.1445, 0, 0.0822], ["Gd", "4i", 0.4986, 0, 0.2094], ["N", "2a", 0, 0, 0], ["Cl", "2c", 0, 0, 0.5], ["Cl", "4i", 0.3278, 0, 0.169], ["Cl", "4i", 0.3353, 0, 0.6484]], "relaxed_in": "r²SCAN", "starting_structure": "a calculated one from the Open Quantum Materials Database"}, "values": {"filled_shells": {"Gd 5d": {"electrons_per_atom": 1.8, "centre_eV": -3.22, "lower_mark_eV": -6.9, "upper_mark_eV": -0.4}, "Gd 4f": {"electrons_per_atom": 7.1, "centre_eV": -5.82, "lower_mark_eV": -6.1, "upper_mark_eV": -5.5}, "N 2p": {"electrons_per_atom": 4.0, "centre_eV": -4.12, "lower_mark_eV": -5.0, "upper_mark_eV": -3.9}, "Cl 3p": {"electrons_per_atom": 5.3, "centre_eV": -6.12, "lower_mark_eV": -7.1, "upper_mark_eV": -5.1}}, "shares_within_0.3_eV_of_the_valence_band_top_percent": {"Gd 5d": 79, "Gd 4f": 9, "Cl 3p": 7, "N 2p": 2, "the rest": 4}, "shares_within_0.3_eV_of_the_conduction_band_bottom_percent": {"Gd 5d": 62, "Gd 4f": 26, "Cl 3p": 4, "N 2p": 3, "the rest": 5}, "shares_of_the_highest_filled_state_percent": {"Gd 5d": 71, "Gd 4f": 18, "Cl 3p": 5, "N 2p": 2, "the rest": 4}, "shares_of_the_lowest_empty_state_percent": {"Gd 5d": 72, "Gd 4f": 17, "Cl 3p": 4, "N 2p": 3, "the rest": 5}}, "ground_state": {"method": "r²SCAN", "program": "our DFT code", "energy_above_hull_meV_per_atom": 32, "magnetic_order": "antiferromagnetic"}, "notes_on_the_results": {"notes": ["The remaining notes are on the crystal's structure and ground state.", "In its magnetic order, a distortion strains the crystal by up to 0.4% and shifts atoms by up to 0.04 Å, which is averaged out in the structure that is given.", "In r²SCAN, a gap as narrow as this crystal's is often half the real one, or less."]}, "run_times": {"this_property": ["Our DFT code, r²SCAN single point with density of states (20 atoms, 4×4×4 k-mesh, 448-point k-mesh for the density of states, spin-polarised): 3.9 min on 16 vCPUs (AMD EPYC)."]}}